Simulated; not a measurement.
{"property": "adsorption energy", "adsorbate": "GaMe3", "adsorbate_name": "trimethylgallium", "adsorbate_formula": "C3H9Ga", "surface": "bare amorphous InGaZnO₄", "series": ["Adsorption of compounds of Ga on bare amorphous InGaZnO₄, changing the ligands"], "definition": "The energy of the slab with one adsorbate, less those of the relaxed clean slab and the free adsorbate, so that a negative one means binding. It has no zero-point, thermal or spin–orbit term.", "method": "Plane-wave PAW DFT, with a dipole correction and Gaussian smearing of 0.01 eV, extrapolated to none. r²SCAN+rVV10 relaxed the slabs at a cutoff of 570 eV with the Γ point. rev-vdW-DF2, RPBE-D3, HSE06-D3 and ωB97M-V are self-consistent single points on those structures, at 510 eV (570 for ωB97M-V). D3 is the dftd3 library's, with zero damping for RPBE and Becke–Johnson damping for HSE06. The free adsorbate is in a box, at Γ, relaxed from a conformer that the learned potential OrbMol chose. The DFT code's cutoffs are the middle of a smooth edge, and its single points have its search for lower electronic states. The slab's runs have no spin, and that with the adsorbate was tested for a magnetic state.", "slab": "The slab was cut from a glass that the learned potential PET-MAD-S 1.6 quenched from the melt, and that r²SCAN+rVV10 relaxed to zero stress. Its lower part is held, and carries three split water molecules. That potential placed the water, and annealed the slab, and r²SCAN+rVV10 then chose among several forms. Its cell has 51 O, 12 Zn, 12 In, 12 Ga and 6 H, and one adsorbate on one side, which is 0.86 per nm².", "search": "The learned potential PET-MAD with D3 and another learned potential proposed poses from 240 starts and 48 further moves. DFT took a few steps in 12 trials, and went on to relax 7. The search was for the whole molecule, and didn't look for its reactions, whose products may lie much lower. Starts were put in contact, so a barrier may lie between the gas and a structure here.", "known_errors": "Against 25 measured energies of small molecules on bare MgO, TiO₂ and ZnO, r²SCAN+rVV10 passed our check. It missed them by 0.12 eV on average (20% of their mean), always binding too strongly, and changes between like cases by 0.08 eV (23%). The other methods' errors in the energies were 9% in rev-vdW-DF2, 17% in RPBE-D3, 24% in HSE06-D3 and 19% in ωB97M-V. None of those adsorbates had Ga, so this case counts as unchecked. In 76 adsorptions of molecules on silicon and, less often, its oxide and nitride, mostly weak ones, the mean differences from our values corrected to CCSD(T) were 8% (0.05 eV) for r²SCAN+rVV10, 10% for rev-vdW-DF2, 12% for ωB97M-V, 15% for RPBE-D3 and 17% for HSE06-D3. In 70 random cases, two searches that were at least as thorough as this one differed by over 0.05 eV in five (by up to 1.2 eV, or about 50%), and in a sixth only one of them found a minimum with the molecule whole. So a lower structure is missed in a few per cent or more. In 25 cases, 1.3 to 2 times the area moved the energy by 0.02 eV on average (1%), and 0.19 at most. In 27 cases on nine crystalline faces, a slab half as thick again moved it by 0.01 eV on average (1%) and 0.08 at most, but on rutile TiO₂(110) the thickness moved it by up to 0.3 eV (12%). ", "notes": ["This is one patch of 1.2 nm² of one glass, whose sites differ from each other and from other patches'."], "adsorption_energy_eV": {"r²SCAN+rVV10": -1.73, "rev-vdW-DF2": -1.31, "RPBE-D3": -1.21, "HSE06-D3": -1.66, "ωB97M-V": -1.64}, "agreement": "The 5 functionals agree on the sign. They span 0.52 eV, or 30% of r²SCAN+rVV10's value.", "lower_product_from_another_start": {"about": "So in r²SCAN+rVV10 the whole adsorbate is at best metastable. The barrier to this wasn't calculated and may be high, and other products may lie lower.", "binding": "It is split into C2H6Ga (bonded to the surface's O) and CH3 (bonded to the surface's Ga). Within the adsorbate 1 Ga–C bond opened. Within the slab 1 Ga–O bond opened and 1 Ga–O bond formed.", "energy_from_the_same_zero_eV": {"r²SCAN+rVV10": -2.74, "rev-vdW-DF2": -2.34, "RPBE-D3": -2.25, "HSE06-D3": -2.62, "ωB97M-V": -2.75}}, "log10_of_the_desorption_rate_per_s": {"about": "Only an estimate, which takes the binding energy for the barrier. Its prefactor of 1e16 per second is assumed, and could be off by two or three powers of ten. Each 0.1 eV of error in the energy is about another, and r²SCAN+rVV10 mostly binds too strongly, so the true rate is probably higher, and may lie outside the range. A reaction may come first.", "150 °C": {"r²SCAN+rVV10": -5, "range_over_the_functionals": [-5, 2]}, "300 °C": {"r²SCAN+rVV10": 1, "range_over_the_functionals": [1, 5]}}, "in_r²SCAN+rVV10": {"geometry": {"about": "A bond here is a distance within 0.4 Å of the sum of two covalent radii, or 0.3 Å with H.", "binding": "Its Ga is bonded to 1 O of the surface; 1 of its C is bonded to 1 Zn of the surface.", "bonds_to_the_surface": {"adsorbate Ga (which had bonds to 3 C) to surface O (which had bonds to 1 Ga and 1 In)": {"ang": [2.0], "bond_index_ICOBI": [0.47]}, "adsorbate C (which had bonds to 1 Ga and 3 H) to surface Zn (which had bonds to 3 O)": {"ang": [2.32], "bond_index_ICOBI": [0.17]}}, "height_of_its_lowest_C_over_the_outermost_O_ang": 0.56, "its_most_changed_bonds_free_and_adsorbed_ang": {"Ga–C": [[1.96, 2.076], [1.96, 2.008], [1.96, 1.953]]}, "angles_free_and_adsorbed_deg": {"at its bonded Ga": [[119.9, 120.0, 120.1], [103.9, 115.8, 125.2]]}, "largest_move_in_the_slab_but_for_H_ang": {"Zn": 0.36}, "shortest_distance_to_its_periodic_images_ang": 6.32}, "parts_of_the_energy_eV": {"straining_the_slab": 0.45, "straining_the_adsorbate": 0.74, "between_its_periodic_images_without_the_slab": 0.0, "joining_the_two_in_those_shapes": -2.92}, "rVV10's_term_within_the_whole_eV": -0.35, "bader_charges_e": {"net_on_the_adsorbate's_atoms": 0.12, "at_its_closest_bonds_before_and_after": {"adsorbate Ga (which had bonds to 3 C)": [1.31, 1.45], "surface O (which had bonds to 1 Ga and 1 In)": [-1.18, -1.29], "adsorbate C (which had bonds to 1 Ga and 3 H)": [-0.41, -0.46], "surface Zn (which had bonds to 3 O)": [1.28, 1.26]}}, "dipole_of_the_free_adsorbate_debye": 0.0, "shift_of_the_vacuum_level_on_adsorption_eV": -0.39, "other_relaxed_structures": [{"binding": "Its Ga is bonded to 1 O of the surface; 1 of its C is bonded to 1 In of the surface.", "closest_bonds": ["adsorbate Ga (which had bonds to 3 C) to surface O (which had bonds to 1 Ga and 1 In), 2.00 Å", "adsorbate C (which had bonds to 1 Ga and 3 H) to surface In (which had bonds to 4 O), 2.47 Å"], "energy_from_the_same_zero_eV": -1.69}], "structure": {"about": "In Å, from the slab's nearest atom, with z along the outward normal.", "cell_ang": [[10.829, 0.0, 0.0], [0.318, 10.751, 0.0], [0.0, 0.0, 32.0]], "adsorbate": ["Ga -0.25 -1.39 1.41", "C 1.65 -2.05 1.42", "H 1.94 -2.71 0.59", "H 1.71 -2.70 2.30", "H 2.42 -1.29 1.54", "C -1.13 -0.47 2.89", "H -0.50 0.34 3.27", "H -1.34 -1.15 3.71", "H -2.07 -0.04 2.56", "C -1.32 -2.95 0.56", "H -0.64 -3.03 -0.30", "H -1.32 -3.83 1.19", "H -2.31 -2.53 0.39"], "nearest_atoms_of_the_slab": ["O 0.00 0.00 0.00", "Zn -2.19 -3.59 -1.50", "O -1.93 -1.76 -2.03", "O 0.89 -2.25 -2.23", "In 1.60 -0.72 -1.08", "O -0.90 -4.89 -2.39", "O 3.50 -0.25 -0.87", "Zn 1.12 -4.09 -2.29", "O -4.05 -3.84 -2.00", "Ga -2.99 -0.30 -2.34", "In -0.61 -1.69 -3.67", "Zn 0.07 -6.43 -1.46", "Ga -0.52 1.27 -1.18", "O 1.77 -5.76 -1.61"]}}, "orbital_levels_from_the_vacuum_eV": {"about": "A thin slab's edges differ from a thick crystal's, and may be those of either face. An empty level within 1.2 eV of the vacuum is left out.", "r²SCAN+rVV10": {"clean_slab_over_the_whole_zone": {"highest_filled": -7.22, "lowest_empty": -5.28}, "free_adsorbate": {"highest_filled": -6.41}, "with_the_adsorbate_on_the_mesh": {"highest_filled": -6.55, "lowest_empty": -4.87, "shares_of_those_on_the_adsorbate": [0.77, 0.02]}}, "HSE06": {"clean_slab_over_the_whole_zone": {"highest_filled": -8.01, "lowest_empty": -4.99}, "free_adsorbate": {"highest_filled": -7.02}, "with_the_adsorbate_on_the_mesh": {"highest_filled": -7.1, "lowest_empty": -4.64, "shares_of_those_on_the_adsorbate": [0.82, 0.01]}}}, "runs_below": "They are those on the slab with its adsorbate, and any that ran out of memory. The references' had like inputs, and are left out with their warnings. The first steps were stopped after six on purpose, which the DFT code can call a failure.", "run_times": ["relaxations with a learned potential, and not DFT (106 atoms): 43 s on one shared H100.", "search for poses with the learned potential PET-MAD-S 1.6.0 and D3 (106 atoms): 1,392 s on 16 vCPUs (AMD EPYC).", "r²SCAN+rVV10 first steps from several poses in the DFT code, 4 runs (106 atoms): 208 to 393 s each on 8 vCPUs (AMD EPYC).", "r²SCAN+rVV10 relaxation, 7 runs (106 atoms): 35 to 348 s each on 8 vCPUs (AMD EPYC).", "r²SCAN+rVV10 single point, 3 runs (106 atoms): 144 to 240 s each on 8 vCPUs (AMD EPYC).", "rev-vdW-DF2 and RPBE single points, 2 runs (106 atoms): 45 to 46 s each on 8 vCPUs (AMD EPYC).", "HSE06 single point, 2 runs (106 atoms): 19 s each on one H200.", "ωB97M-V single point, 2 runs (106 atoms): 19 s each on one H200."]}